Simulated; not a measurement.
{"formula": "Cu3SiO4", "space_group": "I-42m", "property": "surface energy and work function", "of": {"face": "(1 1 4)", "terminations": ["half a plane of Cu, with CuSiO at 0.91 Å beneath it as cut", "half a plane of Cu, with 2 O at 0.14 Å beneath it as cut"]}, "method": {"name": "r²SCAN on a slab", "program": "dft", "known_error": "In our r²SCAN tests on four faces of Fe and Ni, work functions were 0.25 to 1.0 eV too low, and Fe's mean surface energy matched measurement; other magnets' are untested."}, "notes": ["The slab was started in the crystal's magnetic order, and no other was tried at the face.", "The surface stress is rough: in our test on one face of a metal, it went from 0.8 to 1.9 N/m with the mesh and the thickness.", "The moments are sizes, for each element's outermost atoms, however deep those lie. Each is within a sphere whose radius is about 0.4 of its atom's shortest bond, so a change in that bond at the face changes the value by that alone.", "The cut leaves half of one plane on each side, and a face that ends in a whole plane can have very different values.", "The cut breaks 14.5 Cu–O (2.03 to 2.04 Å) and 2.1 Si–O (1.64 Å) bonds per nm², for the two new faces together.", "The slab's two sides differ, so its energy and stress are their means, and any pair of numbers is in the order of the terminations.", "The slab is bare and stoichiometric. A learned potential (PET-OMat) chose its cut and starting positions, from which r²SCAN relaxed it, with its middle held. A reconstruction may have been missed, and no other thickness was tried.", "The remaining notes are on the crystal's structure and ground state.", "r²SCAN binds monovalent Cu in oxides too weakly against divalent Cu and the metal, by about 0.1 eV for each Cu atom in our test against measurement. So it makes Cu₂O unstable against CuO and Cu, though the real one is stable.", "Without a U, r²SCAN can turn an insulating oxide or halide with moments into a metal.", "r²SCAN can give a metal moments that are too large, or that the real one lacks, and can choose the wrong order."], "caution": "Some of these results are doubtful; see the notes after them.", "values": {"mean_surface_energy_J_per_m2": 0.84, "work_function_eV": [5.18, 5.79], "mean_tensile_surface_stress_averaged_over_directions_N_per_m": 0.4, "outer_atoms_move_out_from_slab_middle_A": [{"Cu": -0.56}, {"Cu": -0.68}], "moment_within_spheres_of_topmost_atoms_μB": [{"Cu": 0.0}, {"Cu": 0.1}], "their_moment_within_spheres_in_the_crystal_μB": [{"Cu": 0.23}, {"Cu": 0.23}]}, "structure": {"cell": {"a": 4.44, "c": 8.912}, "sites": [["Cu", "2a", 0, 0, 0], ["Cu", "4d", 0, 0.5, 0.25], ["Si", "2b", 0, 0, 0.5], ["O", "8i", 0.2137, 0.2137, 0.3947]], "relaxed_in": "r²SCAN", "starting_structure": "a calculated one from the Open Quantum Materials Database", "slab": {"atoms": 48, "thickness_A": 10.9, "surface_cell": {"a": 6.28, "b": 8.32, "gamma": 67.8}}}, "ground_state": {"method": "r²SCAN", "program": "dft", "energy_above_hull_meV_per_atom": 144, "magnetic_order": "ferromagnetic", "kind_of_order_is_decided_in_this_method": false}, "notes_on_the_results": {"notes": ["Relaxed in a learned potential, the crystal itself gains a little by distorting, which may have lowered this surface energy by up to 0.06 J/m².", "Another cut of this face gives 0.73 J/m², as the mean of its two sides.", "The remaining notes are on the crystal's structure and ground state.", "The magnetic order is undecided, since the lowest states are too close to rank with confidence.", "The Cu ions lie on a symmetry axis and, by a rough count from the net moment, may have their d level partly filled, and no run started from a Jahn–Teller distortion that alternates from ion to ion. So r²SCAN could have missed a gap that needs such a distortion, or an order of the orbitals or charges."]}, "run_times": {"this_property": ["The learned potential PET-OMat, first guess at the structure, which DFT may not use (8 atoms): 11 s on 4 vCPUs (Intel Xeon).", "The learned potential PET-OMat, screening and relaxations of candidate slabs, 4 runs (at most 96 atoms): from 80 s (1 face) to 11 min (12 faces) on 16 vCPUs (AMD EPYC), summing to 19 min.", "r²SCAN relaxation in a fixed cell, 6 runs (spin-polarised, cell with vacuum): from 93 s (32 atoms, 42 k-points, 6 steps) to 3.5 min (56 atoms, 36 k-points, 6 steps) on 16 vCPUs (AMD EPYC), summing to 18 min.", "r²SCAN single point, 11 runs (spin-polarised): from 27 s (8 atoms, 2,916 k-points) to 5.4 min (56 atoms, 81 k-points, cell with vacuum) on 16 vCPUs, summing to 29 min.", "Together these used 18 vCPU-hours.", "These runs were for 6 cuts of its faces together."]}}